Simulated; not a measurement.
{"formula": "V2Co2Ni5", "space_group": "P-1", "property": "magnetic ground state among collinear orders", "method": {"name": "r²SCAN", "program": "dft", "known_error": "On metals of V to Ni other than oxides and halides in our tests, it told rightly whether a magnet has a net moment or is an antiferromagnet in 82 of 96, made strong magnets' net moments 14% too large on average, and gave moments to 13 of 22 that have no magnetic order. Its competing phases and elements may have used any of our builds. Put on one zero, their energies agreed within 0.13 meV per atom in nine of ten, but about one magnetic run in fifty ended in another state."}, "notes": ["The moments are spins alone, and a site's is that within a sphere whose radius is about 0.4 of its atom's shortest bond.", "A label such as Ni2 counts that element's sites, in the structure's order.", "r²SCAN puts the magnetic metals Cr, Fe and Co too low in energy beside many of their compounds, so one that has been made can seem unstable, most of all where that element is among its competing phases.", "Plain r²SCAN's moments in the antiferromagnetic metals that we tested were about right where the measured ones are large, but 1 to 2 μB too high where those are about 2 μB or less. Plain r²SCAN also gives moments, small or large, to many metals that have no magnetic order."], "caution": "Some of these results are doubtful; see the notes after them.", "values": {"magnetic_order": "antiferromagnetic", "kind_of_order_is_decided_in_this_method": true, "net_moment_μB_per_formula_unit": 0.0, "site_moments_μB": {"V": [0.56, -0.56], "Co": [1.67, -1.67], "Ni2": [0.37, -0.37], "Ni3": [0.2, -0.2]}, "list_of_orders": [{"order": "the ground state's order (spins opposed in all of the Co–V pairs at 2.43 Å, all at 2.46 Å, all at 2.50 Å, all of the V–V pairs at 2.69 Å and all of the Co–V pairs at 3.50 Å)", "energy_meV_per_magnetic_atom": -6.0}, {"order": "parallel spins on Co with V opposed", "energy_meV_per_magnetic_atom": 0}, {"order": "spins opposed in all of the Co–V pairs at 2.43 Å, all at 2.46 Å, half at 2.50 Å, all of the V–V pairs at 2.69 Å and half of the Co–V pairs at 3.50 Å", "energy_meV_per_magnetic_atom": 3.6}]}, "structure": {"cell": {"a": 4.276, "b": 4.362, "c": 5.583, "alpha": 74.88, "beta": 82.3, "gamma": 81.26}, "sites": [["V", "2i", 0.1237, 0.5648, 0.7613], ["Co", "2i", 0.3298, 0.6811, 0.3262], ["Ni", "1a", 0, 0, 0], ["Ni", "2i", 0.2242, 0.1168, 0.5529], ["Ni", "2i", 0.4399, 0.2249, 0.1104]], "relaxed_in": "r²SCAN", "starting_structure": "a calculated one from the Alexandria database"}, "ground_state": {"method": "r²SCAN", "program": "dft", "energy_above_hull_meV_per_atom": 102}, "notes_on_the_results": {"notes": ["By their coarse meshes of k-points, the list's energies can be several meV off.", "Spins are opposed in all of the Co–V pairs at 2.42 Å and in all at 2.46 Å.", "This is the lowest state found from 19 collinear starts. The list's distances and energies, per V or Co atom, are from rougher runs with fewer k-points, on the structure relaxed from parallel spins. With the two compared states relaxed and with the full k-points, this state lies 7.5 meV per V or Co atom below the state that parallel spins led to. The list leaves out further states, from +6.2 up."]}}